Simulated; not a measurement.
{"series": "Ru in place of the oxide's cation, in a stack of amorphous HfO₂ between Ru(0001) electrodes, by its depth", "what_changes": "its depth", "about": "These values are gathered from the members' own records, and the series may have further members that aren't given here. A pair of members is compared in the methods that have both. The methods disagree on it if two put it in opposite orders, each by more than any stated margin, and it's otherwise too close to tell if one is within that margin. Signs are counted likewise. A percentage is null where the mean size is within the margin. Agreement between methods doesn't show that they're right.", "quantities": [{"quantity": "the formation energy at the electrode's Fermi level, with atoms from their elements, in eV", "methods_and_checks": ["Plane-wave PAW DFT, with waves that fade out about a cutoff of 510 eV and end at 561, a shifted 2×2×1 k-mesh and 0.2 eV of Gaussian smearing, extrapolated to none. The meta-GGA r²SCAN relaxed all the atoms, and so did the screened hybrid HSE06 for a defect that was put over 3.5 Å into the oxide. The other values, with the meta-GGA LAK's and the GGA PBEsol's, are single points on r²SCAN's structures. Each functional's last run had a search for lower electronic states, and a free spin unless a note says otherwise. A hybrid gives the oxide the widest gap of these, and is the least suited to the metal. Against 10 measured barriers for electrons, in stacks with stoichiometric interfaces, HSE06 was 1.34 eV off on average (42% of their size), mostly too low. That failed our check, as it did no better between like cases than predicting no change. Against 8 measured barriers for electrons, in stacks with oxidised interfaces, HSE06 was 0.80 eV off on average (25% of their size), mostly too low. That failed our check, as it did no better between like cases than predicting no change. A defect's shift of the barrier had the measured sign in 9 of 9 cases in HSE06, as a median over sites, though 7 of those medians were under 0.1 eV. No formation energy or size of a shift was checked. The members also differ in their sites' own bonding. The cell is neutral, so any charge on the defect comes from the electrodes, whose Fermi level sets it. Every value is for this cell's 10.5 × 10¹³ defects per cm², with no correction to a lone defect. Inside the oxide that density favours smaller charges, lowers a positive defect's levels and raises a negative one's. No value has vibrations or temperature. "], "members": [{"member": "2.1 Å from the electrode's outer plane at interface 1, where Hf108 had five O and three Ru", "note": "In r²SCAN O132 has left its site, 2.1 Å from the electrode's outer plane at interface 1, for a place 3.1 Å away and 2.2 Å from the electrode's outer plane at interface 1. So the values are of the defect together with that rearrangement. The barrier's shift is this form's, and not the defect's in general. In r²SCAN another form, in which no atom has left its site, is 0.69 eV higher, and at this cell's density shifts it by +0.56 eV instead of +0.27. The defect's forces on r²SCAN's structure reach 0.6 eV/Å in HSE06 and 1.6 eV/Å in LAK, so a relaxation of its own would lower that energy. With a free spin HSE06 makes a false magnet of this electrode (0.26 μB on its average atom), which its values here include. In HSE06 and LAK the spins of far atoms differ from the clean stack's, which adds noise to that energy.", "HSE06": 6.2, "LAK": 5.91, "r²SCAN": 6.35, "PBEsol": 6.13}, {"member": "8.5 Å from the electrode's outer plane at interface 1, in the amorphous HfO₂, where Hf85 had seven O", "note": "Its charge state is −1 in HSE06, LAK and r²SCAN. In HSE06 and r²SCAN the bonding also changed over 5 Å from the defect (Ru64–O114 and Hf115–O178), which is particular to this model, and the bands' shifts include that dipole. In LAK charge −2 is only 0.19 eV higher, and may well be the lower for a lone defect. With a free spin HSE06 makes a false magnet of this electrode (0.26 μB on its average atom), which its values here include. In HSE06 and LAK the spins of far atoms differ from the clean stack's, which adds noise to that energy. So the bands' shifts may include about that much of the stack's own rearrangement.", "HSE06": 7.0, "LAK": 7.4, "r²SCAN": 7.83}], "agreement": {"margin": 0.05, "all methods": {"on_each_member's_sign": {"agree": 2, "disagree": 0}, "on_each_pair's_order": {"agree": 1, "disagree": 0}}, "LAK against HSE06": {"on_each_member's_sign": {"agree": 2, "disagree": 0}, "on_each_pair's_order": {"agree": 1, "disagree": 0}, "mean_difference": 0.055, "mean_absolute_difference_as_percent_of_the_mean_size": 5.2, "mean_absolute_difference_in_changes_between_members_as_percent_of_their_mean_size": 86.3}, "r²SCAN against HSE06": {"on_each_member's_sign": {"agree": 2, "disagree": 0}, "on_each_pair's_order": {"agree": 1, "disagree": 0}, "mean_difference": 0.49, "mean_absolute_difference_as_percent_of_the_mean_size": 7.4, "mean_absolute_difference_in_changes_between_members_as_percent_of_their_mean_size": 85.0}}}]}